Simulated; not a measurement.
{"formula": "Sr2YTaO6", "space_group": "P2_1/c", "property": "point defect", "of": {"defect": "O vacancy", "site": ["O", "4e", 0.1848, 0.0237, 0.2655]}, "method": {"name": "DD-RSH-CAM supercell at one k-point, with the atoms held where r²SCAN left them after a search in PBEsol, and corrected for its size", "program": "VASP 6.6.1, with our DFT code for the band gap and the permittivities, and pydefect 0.10.1 for the correction", "known_error": "Seven anion vacancies' levels were 0.2 eV from measured ones on average."}, "notes": ["Charges from +2 to 0 were calculated, in a supercell of 80 atoms whose images lie 11.6 Å apart. There, at one mean-value k-point, away from Γ, VASP relaxed nine defect structures with PBEsol, and then, with r²SCAN, the best at each charge that the defect held. A relaxation stops, often at its first step in the second functional, once it is predicted to gain under 4 meV more in the first or 8 meV in the second, and that gain is counted. One that runs out of steps may have up to 50 meV left. The size correction (after Kumagai and Oba) uses a static permittivity of 24 to 29 by axis. Of three sites it is on the one that is lowest at a charge of +2, by 0.03 and 0.10 eV in PBEsol. Its other charges were started only there, and on another site its levels may differ.", "The remaining notes are on the crystal's structure and ground state.", "In a wide-gap oxide of Ti, V, Nb, Ta, Mo or W, the gap in r²SCAN is typically 0 to 15% below the measured edge of absorption, by our tests."], "caution": "Some of these results are doubtful; see the notes after them.", "structure": {"cell": {"a": 5.808, "b": 5.883, "c": 10.069, "beta": 125.03}, "sites": [["Sr", "4e", 0.258, 0.0362, 0.7497], ["Y", "2a", 0, 0, 0], ["Ta", "2d", 0.5, 0, 0.5], ["O", "4e", 0.1848, 0.0237, 0.2655], ["O", "4e", 0.2678, 0.6973, 0.041], ["O", "4e", 0.3502, 0.226, 0.0447]], "relaxed_in": "r²SCAN", "starting_structure": "a measured one from the Crystallography Open Database"}, "values": {"host_band_gap_eV": 6.89, "stable_charges": [2, 1, 0], "further_charges_may_be_stable": true, "transition_levels": [{"charges": "+2/+1", "above_valence_band_eV": 4.44, "below_conduction_band_eV": 2.45}, {"charges": "+1/0", "above_valence_band_eV": 5.37, "below_conduction_band_eV": 1.52}]}, "ground_state": {"method": "r²SCAN", "program": "our DFT code", "energy_above_hull_meV_per_atom": 0, "magnetic_order": "none"}, "notes_on_the_results": {"notes": ["VASP then ran DD-RSH-CAM on three of the defect's structures and on the perfect cell, with the atoms held. Those are the states that were stable in r²SCAN or might become so, and the hybrid hasn't tested any other charge. The valence-band top is the perfect cell's highest level, moved by r²SCAN's step from its k-point to the true top, and the gap of 6.9 eV is DD-RSH-CAM's by our DFT code. These values leave out spin–orbit coupling, which narrows the ground state's gap by 0.05 eV. DD-RSH-CAM's share of exact exchange falls from 100% at short range to 25% at long range, which is the inverse of the crystal's electronic permittivity, and is half way between at 0.3 Å. Where a band edge is made of d levels whose shell isn't full, DD-RSH-CAM's gap can be far too wide: by 1 to 3 eV in the monoxides from MnO to NiO (Liu et al., 2020, J. Phys.: Condens. Matter 32, 015502). In our tests it is 0.7 eV too wide in TiO₂, whose shell is empty, and in LiCoO₂, whose cobalt has no moment, it is 6.5 eV where HSE06 gives 4.2.", "As the Fermi level rises through the gap, the defect's charge goes from +2 to +1, then 0. (+2/+1) lies 4.44 eV above the valence-band top and 2.45 eV below the conduction-band bottom. (+1/0) lies 5.37 eV above the valence-band top and 1.52 eV below the conduction-band bottom. No negative state was found to be stable in the gap.", "Counting from the valence-band top, the study from r²SCAN's energies, in HSE06's gap of 5.5 eV, has (+2/+1) at 3.50 eV; (+1/0) at 4.45 eV. That puts (+2/+1) 1.97 eV and (+1/0) 1.02 eV below HSE06's conduction-band bottom.", "At a charge of +2, its nearest Ta (at first 2.00 Å away) moves about 0.25 Å outwards, and its nearest Y (at first 2.24 Å away) moves about 0.2 Å outwards. At a charge of +1, with one unpaired electron and 48% of the atoms' spin on one Y and one Ta, its nearest Ta (at first 2.00 Å away) moves about 0.1 Å outwards, and its nearest Y (at first 2.24 Å away) moves about 0.05 Å outwards. At a charge of 0, its nearest Ta (at first 2.00 Å away) moves by under 0.05 Å on average, and its nearest Y (at first 2.24 Å away) moves by under 0.05 Å on average.", "At a charge of +1, DD-RSH-CAM leaves a force of 0.8 eV/Å, net of any in the perfect cell, on an atom, so that state might gain up to some tenths of an eV by relaxing.", "No run was made at a negative charge, since the search stops where PBEsol shows no level of the defect's own for more electrons, so such a state isn't ruled out."]}, "run_times": {"this_property": ["Our DFT code, r²SCAN DFPT permittivity and Born charges with their ground state (20 atoms, 36 k-points, further k-points of its own for the field's response): 14 s on 16 vCPUs (Intel Xeon).", "Our DFT code, RPA@r²SCAN dielectric matrix at one q-point with its ground state (20 atoms, 2 k-points, 1,175 empty bands, 150 eV screening cutoff): 26 s on 16 vCPUs (AMD EPYC).", "Our DFT code, DD-RSH-CAM single point (20 atoms, 24 k-points): 73 s on 16 vCPUs (AMD EPYC).", "Our DFT code, DD-RSH-CAM's screened stand-in single point with band energies (20 atoms, 24 k-points, bands at 4 k-points): 2.2 min on 16 vCPUs (AMD EPYC).", "Our DFT code, r²SCAN single point (20 atoms, 36 k-points): 21 s on 4 vCPUs (Intel Xeon).", "Our DFT code, HSE06 single point with band energies (20 atoms, 24 k-points, bands at 4 k-points): 85 s on 16 vCPUs (AMD EPYC).", "Our DFT code, r²SCAN single point with band energies (20 atoms, 64 k-points, bands at 4 k-points): 37 s on 4 vCPUs (Intel Xeon).", "Our DFT code, r²SCAN DFPT Γ-point phonons, permittivity and Born charges with their ground state (20 atoms, 36 k-points, further k-points of its own for the field's response): 33 s on 16 vCPUs (AMD EPYC).", "pydefect, finite-size charge corrections, 10 runs: 1 to 3 s each on 4 vCPUs, summing to 21 s.", "Its runs, timed or not, include those on the perfect crystal, and the semilocal search for the defect's structures."]}}